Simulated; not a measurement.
{"formula": "WFeB", "space_group": "Pnma", "property": "relaxed structure and formation energy", "method": {"name": "r²SCAN", "program": "our DFT code", "known_error": "On magnetic metals in our tests, it missed measured formation enthalpies by 0.08 eV per atom and volumes by 2% on average."}, "notes": ["A learned potential took the relaxation's first steps, and DFT finished it. No distortion of lower symmetry was looked for, except any that an order of spins or orbitals brings, so the crystal may be unstable against one.", "The values with spin–orbit coupling rest on a further run, with no atom moved and the spins started along c. All the others leave it out. In our tests on six compounds, our DFT code and VASP differed by 0.01 eV per atom on average in the coupling's effect on the formation energy.", "The hull is built from a list of measured and predicted phases of these elements, in the same method. Most of those were relaxed by a learned potential and then loosely by DFT, which in a few left the potential's cell as it was.", "In our tests the cohesive energies of 22 transition metals missed by 0.4 eV per atom on average, and a compound carries its elements' errors in proportion.", "The states at the Fermi level are averaged over about 0.1 eV.", "The formation energy is relative to bcc W, ferromagnetic bcc Fe and α-rhombohedral B.", "Our list of phases has no other structure of this formula, so none was compared.", "r²SCAN puts the magnetic metals Cr, Fe and Co too low in energy beside many of their compounds, so one that has been made can seem unstable, most of all where that element is among its competing phases. In our tests, the formation energies of CoSb, Co₂P, Zr₂Co, HfCo₂, FeGe, FeSi and Cr₃Si lay about 0.1 to 0.2 eV per atom above measured ones, but those of Pt's alloys with Cr or Fe (CrPt₃, FePt, FePt₃ and Fe₃Pt) lay about as far below.", "r²SCAN can give a metal moments that are too large, or that the real one lacks, and can choose the wrong order."], "structure": {"cell": {"a": 5.798, "b": 3.145, "c": 6.885}, "sites": [["W", "4c", 0.032, 0.25, 0.1695], ["Fe", "4c", 0.1398, 0.25, 0.5589], ["B", "4c", 0.2625, 0.25, 0.8649]], "relaxed_in": "r²SCAN", "before_relaxation": {"source": "a calculated one from the Materials Project", "space_group": "Pnma", "cell": {"a": 5.784, "b": 3.216, "c": 6.74}, "sites": [["W", "4c", 0.0299, 0.25, 0.176], ["Fe", "4c", 0.1428, 0.25, 0.5571], ["B", "4c", 0.2665, 0.25, 0.867]]}}, "values": {"formation_energy_eV_per_atom": -0.301, "energy_above_hull_meV_per_atom": 14, "cohesive_energy_eV_per_atom": 6.58, "band_gap_eV": 0.0, "states_at_fermi_level_per_eV_per_atom": 0.57, "unenhanced_sommerfeld_coefficient_mJ_per_K2_per_mol_of_atoms": 1.34, "density_g_per_cm3": 13.25, "volume_Å3_per_atom": 10.46, "magnetic_order": "antiferromagnetic", "kind_of_order_is_decided_in_this_method": true, "net_moment_μB_per_formula_unit": 0.0, "formation_energy_with_spin_orbit_eV_per_atom": -0.289, "band_gap_with_spin_orbit_eV": 0.0, "states_at_fermi_level_with_spin_orbit_per_eV_per_atom": 0.53, "dimensions_of_bonding": 3, "is_polar": false, "nearest_neighbours_Å": {"Fe–B": 2.14, "W–B": 2.33}, "neighbours": {"W": "5 B (2 at 2.33, 2 at 2.39 and 1 at 2.49 Å), 6 Fe at 2.58 to 2.77 Å and 6 W (2 at 2.84, 2 at 3.10 and 2 at 3.15 Å)", "Fe": "4 B (2 at 2.14, 1 at 2.22 and 1 at 2.25 Å), 2 Fe at 2.40 Å and 6 W at 2.58 to 2.77 Å [FeB₄ tetrahedron, angles 95 to 120°]", "B": "4 Fe (2 at 2.14, 1 at 2.22 and 1 at 2.25 Å) and 5 W (2 at 2.33, 2 at 2.39 and 1 at 2.49 Å)"}, "lowest_mixture_of_other_formulas": [{"formula": "W2FeB2", "space_group": "P4/mbm", "share_of_atoms": 0.833, "formation_energy_eV_per_atom": -0.378, "structure_is_from": "the Materials Project"}, {"formula": "Fe", "share_of_atoms": 0.167}], "energy_above_that_mixture_meV_per_atom": 14}, "measured": ["The measured isomer shift of its Fe atoms is −0.02 mm/s, against α-iron, at 293 K, by Mössbauer spectroscopy, on a powder (Gamage et al., arXiv:2604.00325, 2026).", "The measured quadrupole splitting of its Fe atoms is 0.27 mm/s, at 293 K, by Mössbauer spectroscopy, on a powder (Gamage et al., arXiv:2604.00325, 2026)."], "notes_on_the_results": {"notes": ["The relaxed crystal is itself among the listed phases, one from the Materials Project, and the Materials Project or the COD lists a sample in its space group."]}, "run_times": {"relaxation_and_ground_state": ["Our DFT code, r²SCAN single point, 2 runs (12 atoms): 10 s (360 k-points, light settings) and 22 s (72 k-points, spin-polarised) on 4 vCPUs.", "Our DFT code, r²SCAN single point, 26 runs (spin-polarised): from 12 s (12 atoms, 400 k-points, light settings) to 51 s (24 atoms, 396 k-points) on 16 vCPUs, summing to 12 min.", "Our DFT code, r²SCAN relaxation, 4 runs (spin-polarised): from 68 s (12 atoms, 320 k-points, 7 steps) to 3.6 min (24 atoms, 180 k-points, 6 steps) on 16 vCPUs (AMD EPYC), summing to 9.0 min.", "Our DFT code, r²SCAN single point with band energies (12 atoms, 792 k-points, bands at 492 k-points, spin-polarised): 90 s on 16 vCPUs (AMD EPYC).", "Our DFT code, r²SCAN single point with density of states (12 atoms, 225 k-points, 1,800-point k-mesh for the density of states, spin-polarised): 44 s on 16 vCPUs (Intel Xeon).", "Our DFT code, r²SCAN+SOC single point with density of states (12 atoms, 225 k-points, 1,800-point k-mesh for the density of states): 4.5 min on 16 vCPUs (AMD EPYC).", "Together these used 7.4 vCPU-hours."]}}